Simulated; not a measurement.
{"series": "Guests making the same hops into vacancies of amorphous Ru₅₀Zr₅₀, in which only the guest changes", "guest": "Ir", "host": "amorphous Ru₅₀Zr₅₀", "what": "One Ir atom on a site of Ru or Zr, hopping into a vacancy of that site's element beside it. A real glass needn't diffuse by vacancies, which can close up, above all when it's warm.", "method": "Plane-wave PAW DFT in our DFT code, in neutral cells at the host's own lattice, with a Gaussian smearing of 0.1 eV and no vibrational terms. r²SCAN relaxed the atoms to about 0.025 eV/Å, and ran climbing-image elastic bands to 0.06, at the one k-point (¼, ¼, ¼) and without the program's default test that a top has only one unstable direction. Its energies are single points with a search for lower electronic states, on a shifted 2×2×2 mesh, with a smooth cutoff centred on 570 eV, and are extrapolated to no smearing. PBEsol and RPBE have the same structures, scaled to the host's volume in that functional, with no relaxation or search of their own, so a very low barrier can come out negative. They start from r²SCAN's state, or for a foreign guest from V to Ni afresh, with a moment on it.", "search": "The learned potential PET-MAD-S 1.6 tried 24 random vacancies, each with up to three of its nearest like atoms. 14 stayed open at both ends of a hop with a barrier, and each took its easiest such hop. r²SCAN ran 12 of them for the host's own atom, and these are among those that it confirmed. So they aren't a fair sample of all its sites, and probably favour that atom over a guest. A guest starts from that atom's band. The potential also relaxed three bowed paths for it, and r²SCAN ran the lowest that went another way, if that was about as low. Other neighbours' hops, and the vacancy's way back round the guest, weren't tried.", "definitions": "The substitution energy is that of exchanging a host atom for the guest, with both elements as reservoirs. It and the binding count from any lower state to which the host relaxed once its atom was put back (host_settled_by_eV). A vacancy's formation energy is against its own element too. The binding is positive where the guest makes the vacancy cheaper to form. The barrier is the path's top over its start. The activation over the host's own atom is the guest's barrier, less that atom's on the same hop and less the binding. An element's reference is its crystal, relaxed in each functional: face-centred cubic Ir; hexagonal close-packed Ru; hexagonal close-packed Zr. A rate is (kT/h) exp(−barrier/kT), with that prefactor assumed, for a guest that is already at the start. It ignores the hop back, and so is no rate of diffusion. Neighbours lie within 0.45 Å of the sum of the two covalent radii. Charges and volumes are Bader's, and are null where the program warned of unstable basins at or beside the guest, and for Be, whose charges proved erratic. Moments are Hirshfeld's, and in a host that is otherwise no magnet a small one on the cell alone may be an artefact. atoms_near lists those within 3.6 Å of the guest, by their x, y and z from it in Å. band is at the one k-point, and gives each image's distance of the guest from its start in Å, and its energy in eV. Of the other bands, an unfinished one was usually stopped as too high, so its top is no saddle, and one to no well ends under 0.05 eV below its top. band's_warnings are the program's own codes. estimated_change_at_a_relaxed_volume_eV comes from the pressures and the bulk modulus, and isn't included in any value.", "lab_check": "This missed its check. In 14 cases in glasses of metals alone, changes between guests in the main method's mean activation over the host's own atom were set against those in measured activation energies of diffusion (Hahn et al., 1987; Dörner and Mehrer, 1991; Sharma et al., 1994; Faupel et al., 2003). They were off by a mean of 0.28 eV, or 99% of their measured size, and 3 of the 6 over 0.3 eV had the right sign. No barrier, binding, substitution energy or vacancy's energy was checked by itself.", "known_errors": "Sites differ, and one guest's barriers in one host scatter by a median 60% of their mean. A missed path leaves a barrier too high. Twice as many bowed paths from another seed moved 48 barriers by a mean of 0.000 eV (0.0% of their mean size). Going from the one k-point to the mesh moved 1309 barriers of voids and vacancies by a mean of 0.05 eV (5% of their mean size), and a 3×3×3 mesh then moved 16 voids' barriers by a mean of 0.02 eV (1% of their mean size). VASP's r²SCAN, on the same structures, differed from 23 barriers by a mean of 0.005 eV (0.5% of their mean size). The test of a top's order left 13 voids' barriers unchanged, 12 of them in metallic glasses. Three more, in trial cells of nitrides, gave no comparison, as the repeat found a lower start. No larger cell was tried.", "the_host": {"cells": "3 periodic cells with no surface, chosen from four or five for a low energy and no strong Bragg peak, though so small a cell can be partly ordered or demixed. Learned potentials quenched them from the melt (NEP89, under 1 GPa, at about 7 and 30 K/ps; PET-MAD-S 1.6 at about 50 K/ps). The learned PET-MAD-S 1.6 annealed each briefly and kept whichever of 570 or more local disturbances, swaps of unlike atoms among them, lowered it, and r²SCAN relaxed it to about zero stress. Such a glass can still settle further, and a deposited film can be more porous, less pure or crystalline.", "atoms_in_a_cell": {"Ru": 50, "Zr": 50}, "in_r²SCAN_without_spin": {"density_g_cm3": 8.82, "one_cell's_rough_bulk_modulus_GPa": 170, "states_at_the_Fermi_level_per_eV_and_atom": 0.71}}, "over_the_hops": {"on_Ru_sites": {"substitution_energy_eV": {"count": 3, "mean": {"r²SCAN": -0.98, "PBEsol": -0.89, "RPBE": -0.88}, "r²SCAN's_range": [-1.02], "r²SCAN's_standard_error": 0.02, "methods'_agreement_beyond_0.05_eV": {"on_each_member's_sign": {"agree": 3, "disagree": 0}, "on_each_pair's_order": {"agree": 2, "disagree": 0, "too_close_to_tell": 1}}}, "binding_to_the_vacancy_eV": {"count": 3, "mean": {"r²SCAN": 0.03, "PBEsol": 0.02, "RPBE": 0.03}, "r²SCAN's_range": [-0.01, 0.07], "r²SCAN's_standard_error": 0.02, "methods'_agreement_beyond_0.05_eV": {"on_each_member's_sign": {"agree": 1, "disagree": 0, "too_close_to_tell": 2}, "on_each_pair's_order": {"agree": 1, "disagree": 0, "too_close_to_tell": 2}}}, "barrier_eV": {"count": 3, "mean": {"r²SCAN": 1.14, "PBEsol": 1.12, "RPBE": 1.05}, "r²SCAN's_range": [0.64, 1.64], "r²SCAN's_standard_error": 0.29, "methods'_agreement_beyond_0.05_eV": {"on_each_member's_sign": {"agree": 3, "disagree": 0}, "on_each_pair's_order": {"agree": 3, "disagree": 0}}}, "activation_over_the_host's_own_atom_eV": {"count": 3, "mean": {"r²SCAN": 0.11, "PBEsol": 0.08, "RPBE": 0.08}, "r²SCAN's_range": [0.05, 0.19], "r²SCAN's_standard_error": 0.04, "methods'_agreement_beyond_0.05_eV": {"on_each_member's_sign": {"agree": 2, "disagree": 0, "too_close_to_tell": 1}, "on_each_pair's_order": {"agree": 2, "disagree": 0, "too_close_to_tell": 1}}}}, "on_Zr_sites": {"substitution_energy_eV": {"count": 1, "mean": {"r²SCAN": 1.18, "PBEsol": 1.21, "RPBE": 1.14}, "methods'_agreement_beyond_0.05_eV": {"on_each_member's_sign": {"agree": 1, "disagree": 0}}}, "binding_to_the_vacancy_eV": {"count": 1, "mean": {"r²SCAN": -0.06, "PBEsol": -0.01, "RPBE": 0.0}, "methods'_agreement_beyond_0.05_eV": {"on_each_member's_sign": {"agree": 0, "disagree": 0, "too_close_to_tell": 1}}}, "barrier_eV": {"count": 1, "mean": {"r²SCAN": 0.41, "PBEsol": 0.5, "RPBE": 0.41}, "methods'_agreement_beyond_0.05_eV": {"on_each_member's_sign": {"agree": 1, "disagree": 0}}}, "activation_over_the_host's_own_atom_eV": {"count": 1, "mean": {"r²SCAN": 0.13, "PBEsol": 0.2, "RPBE": 0.08}, "methods'_agreement_beyond_0.05_eV": {"on_each_member's_sign": {"agree": 1, "disagree": 0}}}}}, "hops": [{"hop": 1, "cell": 1, "between_sites_of": "Ru", "barrier_eV": {"r²SCAN": 0.64, "PBEsol": 0.66, "RPBE": 0.61}, "end_over_start_eV": {"r²SCAN": 0.14, "PBEsol": 0.12, "RPBE": 0.09}, "substitution_energy_eV": {"r²SCAN": -0.96, "PBEsol": -0.87, "RPBE": -0.86}, "binding_to_the_vacancy_eV": {"r²SCAN": 0.04, "PBEsol": 0.03, "RPBE": 0.04}, "activation_over_the_host's_own_atom_eV": {"r²SCAN": 0.07, "PBEsol": 0.07, "RPBE": 0.06}, "barrier_of_the_host's_own_atom_eV": {"r²SCAN": 0.53, "PBEsol": 0.56, "RPBE": 0.5}, "vacancy's_formation_energy_with_no_guest_eV": {"r²SCAN": 1.42, "PBEsol": 1.46, "RPBE": 1.37}, "log10_of_the_hop's_rate_per_s": {"100 °C": {"r²SCAN": 4.2, "PBEsol": 4.0, "RPBE": 4.7, "spread": 0.7}, "400 °C": {"r²SCAN": 8.3, "PBEsol": 8.2, "RPBE": 8.6, "spread": 0.4}}, "in_r²SCAN": {"with_no_vacancy": {"distance_from_the_site_Å": 0.1, "neighbours": {"Ru": {"count": 4, "shortest_Å": 2.77, "mean_Å": 2.82}, "Zr": {"count": 6, "shortest_Å": 2.67, "mean_Å": 2.86}}, "charge_e": -1.61, "volume_Å³": 23.8, "moment_μB": 0.0}, "at_the_start": {"neighbours": {"Ru": {"count": 3, "shortest_Å": 2.72, "mean_Å": 2.79}, "Zr": {"count": 7, "shortest_Å": 2.73, "mean_Å": 2.93}}, "charge_e": -1.81, "volume_Å³": 25.8, "moment_μB": 0.0, "atoms_near": "Ru -2.65 -0.59 0.07; Zr 0.81 2.45 -0.89; Zr -0.86 -1.96 1.75; Zr -1.16 -0.03 -2.54; Ru -2.00 1.88 -0.62; Zr 2.24 -1.41 -0.98; Ru 1.91 -1.28 1.64; Zr 1.17 1.51 2.12; Zr -0.66 -2.67 -1.29; Zr -2.42 0.64 2.45"}, "at_the_top": {"neighbours": {"Ru": {"count": 1, "shortest_Å": 2.72, "mean_Å": 2.72}, "Zr": {"count": 8, "shortest_Å": 2.61, "mean_Å": 3.03}}, "charge_e": -1.88, "volume_Å³": 27.8, "moment_μB": 0.0, "atoms_near": "Zr 1.39 -2.14 -0.57; Zr -0.78 2.50 -0.25; Ru 0.50 -1.58 2.16; Zr 0.35 0.18 -2.73; Zr -0.33 1.22 2.67; Zr -2.54 -0.14 -1.63; Zr -1.74 -2.79 -0.61; Zr 3.18 0.44 -1.11; Ru 1.45 2.72 -1.49; Zr 2.67 0.24 2.22"}, "moving_most_across_the_top": "the guest", "at_the_end": {"neighbours": {"Ru": {"count": 4, "shortest_Å": 2.78, "mean_Å": 2.9}, "Zr": {"count": 6, "shortest_Å": 2.62, "mean_Å": 2.79}}, "charge_e": -1.79, "volume_Å³": 25.4, "moment_μB": 0.0}, "jump_Å": 2.75, "neighbours_left_behind": 6, "other_atoms_that_moved_over_1_Å": [], "band": [[0.0, 0.0], [0.1, 0.1], [0.5, 0.19], [0.9, 0.33], [1.5, 0.68], [2.0, 0.4], [2.3, 0.26], [2.6, 0.26], [2.7, 0.21], [2.8, 0.12]], "moved_with_spin": false, "rise_in_the_cell's_pressure_from_start_to_top_GPa": -0.13, "estimated_change_at_a_relaxed_volume_eV": {"barrier": 0.0}}}, {"hop": 2, "cell": 1, "between_sites_of": "Ru", "barrier_eV": {"r²SCAN": 1.14, "PBEsol": 1.07, "RPBE": 1.03}, "end_over_start_eV": {"r²SCAN": 0.58, "PBEsol": 0.57, "RPBE": 0.53}, "substitution_energy_eV": {"PBEsol": -0.86, "RPBE": -0.87}, "binding_to_the_vacancy_eV": {"r²SCAN": 0.07, "PBEsol": 0.06, "RPBE": 0.06}, "activation_over_the_host's_own_atom_eV": {"r²SCAN": 0.05, "PBEsol": 0.0, "RPBE": 0.01}, "barrier_of_the_host's_own_atom_eV": {"r²SCAN": 1.02, "PBEsol": 1.01}, "vacancy's_formation_energy_with_no_guest_eV": {"r²SCAN": 0.53, "PBEsol": 0.53, "RPBE": 0.5}, "log10_of_the_hop's_rate_per_s": {"100 °C": {"r²SCAN": -2.5, "PBEsol": -1.6, "RPBE": -1.0, "spread": 1.5}, "400 °C": {"r²SCAN": 4.6, "PBEsol": 5.1, "RPBE": 5.5, "spread": 0.9}}, "in_r²SCAN": {"with_no_vacancy": {"distance_from_the_site_Å": 0.1, "neighbours": {"Ru": {"count": 3, "shortest_Å": 2.89, "mean_Å": 2.93}, "Zr": {"count": 7, "shortest_Å": 2.64, "mean_Å": 2.78}}, "charge_e": -1.95, "volume_Å³": 24.1, "moment_μB": 0.0}, "at_the_start": {"neighbours": {"Ru": {"count": 2, "shortest_Å": 2.96, "mean_Å": 3.0}, "Zr": {"count": 7, "shortest_Å": 2.67, "mean_Å": 2.78}}, "charge_e": -2.13, "volume_Å³": 27.3, "moment_μB": 0.0, "atoms_near": "Zr -0.49 -2.57 0.50; Zr 1.98 1.80 -0.18; Zr -2.39 -0.44 -1.26; Zr -1.47 0.25 2.34; Zr 1.18 -0.73 -2.42; Zr 1.85 -0.81 2.02; Ru 0.65 2.08 2.01; Zr -1.52 2.54 -0.17; Ru 2.30 -1.95 -0.34"}, "at_the_top": {"neighbours": {"Ru": {"count": 1, "shortest_Å": 3.3, "mean_Å": 3.3}, "Zr": {"count": 8, "shortest_Å": 2.62, "mean_Å": 2.96}}, "charge_e": -2.1, "volume_Å³": 28.8, "moment_μB": 0.0, "atoms_near": "Zr -1.35 1.98 1.06; Zr 2.39 0.70 0.95; Zr 1.63 -1.65 -1.33; Zr -2.24 -1.45 -0.28; Zr -0.86 0.38 -2.71; Zr -0.98 -0.54 3.08; Ru -3.01 1.02 -0.89; Ru 0.96 1.24 2.99; Zr 2.19 1.50 -2.20; Zr 0.11 -3.23 1.26; Ru 1.20 3.29 0.66"}, "moving_most_across_the_top": "the guest", "at_the_end": {"neighbours": {"Ru": {"count": 2, "shortest_Å": 3.06, "mean_Å": 3.11}, "Zr": {"count": 7, "shortest_Å": 2.64, "mean_Å": 2.77}}, "charge_e": -2.08, "volume_Å³": 26.9, "moment_μB": 0.0}, "jump_Å": 2.51, "neighbours_left_behind": 5, "other_atoms_that_moved_over_1_Å": [], "band": [[0.0, 0.0], [0.1, 0.14], [0.5, 0.48], [1.5, 1.06], [2.2, 0.7], [2.5, 0.6], [2.5, 0.56]], "moved_with_spin": false, "rise_in_the_cell's_pressure_from_start_to_top_GPa": 0.07, "estimated_change_at_a_relaxed_volume_eV": {"barrier": 0.0}}}, {"hop": 3, "cell": 2, "between_sites_of": "Zr", "barrier_eV": {"r²SCAN": 0.41, "PBEsol": 0.5, "RPBE": 0.41}, "end_over_start_eV": {"r²SCAN": 0.3, "PBEsol": 0.33, "RPBE": 0.32}, "substitution_energy_eV": {"r²SCAN": 1.18, "PBEsol": 1.21, "RPBE": 1.14}, "binding_to_the_vacancy_eV": {"r²SCAN": -0.06, "PBEsol": -0.01, "RPBE": 0.0}, "activation_over_the_host's_own_atom_eV": {"r²SCAN": 0.13, "PBEsol": 0.2, "RPBE": 0.08}, "barrier_of_the_host's_own_atom_eV": {"r²SCAN": 0.35, "PBEsol": 0.32, "RPBE": 0.33}, "vacancy's_formation_energy_with_no_guest_eV": {"r²SCAN": 3.12, "PBEsol": 3.28, "RPBE": 2.94}, "log10_of_the_hop's_rate_per_s": {"100 °C": {"r²SCAN": 7.3, "PBEsol": 6.2, "RPBE": 7.4, "spread": 1.2}, "400 °C": {"r²SCAN": 10.1, "PBEsol": 9.4, "RPBE": 10.1, "spread": 0.7}}, "in_r²SCAN": {"with_no_vacancy": {"distance_from_the_site_Å": 0.5, "neighbours": {"Ru": {"count": 6, "shortest_Å": 2.69, "mean_Å": 2.84}, "Zr": {"count": 6, "shortest_Å": 2.69, "mean_Å": 3.02}}, "charge_e": -1.16, "volume_Å³": 21.4, "moment_μB": 0.0}, "at_the_start": {"neighbours": {"Ru": {"count": 6, "shortest_Å": 2.75, "mean_Å": 2.85}, "Zr": {"count": 5, "shortest_Å": 2.84, "mean_Å": 2.95}}, "charge_e": -1.14, "volume_Å³": 22.3, "moment_μB": 0.0, "atoms_near": "Ru -2.73 -0.30 0.08; Ru 0.63 -2.04 -1.81; Ru 2.72 0.72 -0.10; Zr 0.62 2.19 1.70; Ru -1.68 2.28 0.35; Zr -1.73 0.66 -2.19; Ru 1.53 0.61 -2.36; Zr 2.16 -1.93 0.52; Ru 1.86 -0.11 2.35; Zr -1.24 -2.75 0.24; Zr 0.38 2.70 -1.45; Ru 0.24 -2.30 2.40"}, "at_the_top": {"neighbours": {"Ru": {"count": 7, "shortest_Å": 2.6, "mean_Å": 2.86}, "Zr": {"count": 3, "shortest_Å": 2.73, "mean_Å": 2.9}}, "charge_e": -0.91, "volume_Å³": 22.4, "moment_μB": 0.0, "atoms_near": "Ru -1.89 -0.46 -1.73; Ru 0.89 -0.12 2.48; Ru -0.65 2.24 -1.35; Ru 1.26 -2.25 0.84; Zr -1.02 1.71 1.87; Zr 1.64 2.34 -0.01; Ru 2.78 0.04 0.71; Zr -0.16 -2.79 -1.36; Ru -1.87 -0.89 2.47; Ru -3.00 1.23 0.18; Ru -1.77 -2.97 0.81"}, "moving_most_across_the_top": "the guest", "at_the_end": {"neighbours": {"Ru": {"count": 8, "shortest_Å": 2.62, "mean_Å": 2.83}, "Zr": {"count": 4, "shortest_Å": 2.85, "mean_Å": 3.14}}, "charge_e": -0.84, "volume_Å³": 21.4, "moment_μB": 0.0}, "jump_Å": 2.22, "neighbours_left_behind": 6, "other_atoms_that_moved_over_1_Å": [], "band": [[0.0, 0.0], [1.1, 0.23], [1.9, 0.37], [2.4, 0.34], [2.5, 0.29], [2.4, 0.27], [2.2, 0.22]], "moved_with_spin": false, "rise_in_the_cell's_pressure_from_start_to_top_GPa": 0.39, "estimated_change_at_a_relaxed_volume_eV": {"barrier": 0.04}}}, {"hop": 4, "cell": 3, "between_sites_of": "Ru", "barrier_eV": {"r²SCAN": 1.64, "PBEsol": 1.64, "RPBE": 1.52}, "end_over_start_eV": {"r²SCAN": 0.98, "PBEsol": 1.03, "RPBE": 0.87}, "substitution_energy_eV": {"r²SCAN": -1.02, "PBEsol": -0.93, "RPBE": -0.92}, "binding_to_the_vacancy_eV": {"r²SCAN": -0.01, "PBEsol": -0.03, "RPBE": -0.01}, "activation_over_the_host's_own_atom_eV": {"r²SCAN": 0.19, "PBEsol": 0.18, "RPBE": 0.15}, "barrier_of_the_host's_own_atom_eV": {"r²SCAN": 1.46, "PBEsol": 1.49, "RPBE": 1.38}, "vacancy's_formation_energy_with_no_guest_eV": {"PBEsol": 0.85, "RPBE": 0.92}, "log10_of_the_hop's_rate_per_s": {"100 °C": {"r²SCAN": -9.3, "PBEsol": -9.3, "RPBE": -7.6, "spread": 1.7}, "400 °C": {"r²SCAN": 0.8, "PBEsol": 0.8, "RPBE": 1.8, "spread": 1.0}}, "in_r²SCAN": {"with_no_vacancy": {"distance_from_the_site_Å": 0.0, "neighbours": {"Ru": {"count": 3, "shortest_Å": 2.85, "mean_Å": 2.88}, "Zr": {"count": 8, "shortest_Å": 2.66, "mean_Å": 2.86}}, "charge_e": -2.06, "volume_Å³": 24.4, "moment_μB": 0.0}, "at_the_start": {"neighbours": {"Ru": {"count": 2, "shortest_Å": 2.84, "mean_Å": 2.85}, "Zr": {"count": 8, "shortest_Å": 2.68, "mean_Å": 2.85}}, "charge_e": -2.31, "volume_Å³": 26.8, "moment_μB": 0.0, "atoms_near": "Zr 0.72 -1.89 1.75; Zr 2.07 0.93 1.49; Zr -2.33 -0.87 1.11; Zr -1.91 0.18 -1.97; Zr 2.33 -0.74 -1.44; Ru 0.38 2.73 0.68; Zr 0.63 2.12 -1.79; Ru -2.13 1.83 0.45; Zr -0.59 -2.60 -1.34; Zr -0.68 0.83 3.10"}, "at_the_top": {"neighbours": {"Ru": {"count": 1, "shortest_Å": 3.32, "mean_Å": 3.32}, "Zr": {"count": 7, "shortest_Å": 2.56, "mean_Å": 2.9}}, "charge_e": -2.07, "volume_Å³": 29.2, "moment_μB": 0.0, "atoms_near": "Zr -1.16 -2.28 0.11; Zr 2.62 -0.11 -0.04; Zr -2.51 0.68 -0.48; Zr 0.05 2.65 -0.33; Zr 1.11 1.28 2.52; Zr -1.14 -0.97 -2.88; Ru 1.04 0.60 -3.09; Zr -2.51 -0.27 2.50"}, "moving_most_across_the_top": "the guest", "at_the_end": {"neighbours": {"Ru": {"count": 1, "shortest_Å": 2.52, "mean_Å": 2.52}, "Zr": {"count": 7, "shortest_Å": 2.63, "mean_Å": 2.85}}, "charge_e": -2.12, "volume_Å³": 28.4, "moment_μB": 0.0}, "jump_Å": 2.78, "neighbours_left_behind": 6, "other_atoms_that_moved_over_1_Å": [], "band": [[0.0, 0.0], [0.0, 0.08], [0.1, 0.27], [0.3, 0.54], [0.9, 1.22], [1.6, 1.62], [2.3, 1.41], [2.6, 1.25], [2.7, 1.21], [2.8, 1.14], [2.8, 1.08]], "moved_with_spin": false, "rise_in_the_cell's_pressure_from_start_to_top_GPa": 0.03, "estimated_change_at_a_relaxed_volume_eV": {"barrier": 0.0}}}], "run_times": ["r²SCAN relaxations and elastic bands in our DFT code, for a hop into a vacancy (99 atoms): 54 s on one H100.", "searches for lower electronic states, and single points in r²SCAN, PBEsol and RPBE, in our DFT code, 11 runs (99 to 100 atoms): 1,239 to 5,257 s each on 16 vCPUs (AMD EPYC).", "a search for paths on the learned potential PET-MAD-S 1.6, 4 runs (99 atoms): 488 to 718 s each on 4 vCPUs (AMD EPYC).", "r²SCAN relaxations and elastic bands in our DFT code, for a hop into a vacancy, 4 runs (99 atoms): 711 to 1,676 s each on 16 vCPUs (AMD EPYC).", "searches for lower electronic states, and single points in r²SCAN, PBEsol and RPBE, in our DFT code, 4 runs (99 atoms): 120 to 135 s each on one H200.", "r²SCAN relaxations in our DFT code, of a guest on the host's site, 4 runs (100 atoms): 181 to 439 s each on 8 vCPUs (AMD EPYC).", "r²SCAN relaxations and elastic bands in our DFT code, for a hop into a vacancy, 3 runs (99 atoms): 30 to 33 s each on one H200.", "r²SCAN relaxation of an element's crystal in our DFT code, 3 runs (1 to 2 atoms): 9 to 26 s each on 8 vCPUs (AMD EPYC).", "PBEsol relaxation of an element's crystal in our DFT code, 3 runs (1 to 2 atoms): 7 to 16 s each on 8 vCPUs (AMD EPYC, Intel Xeon).", "RPBE relaxation of an element's crystal in our DFT code, 3 runs (1 to 2 atoms): 7 to 23 s each on 8 vCPUs (AMD EPYC)."]}